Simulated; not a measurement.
{"formula": "Sc8RhZn2", "space_group": "C2/m", "property": "electric field gradients and quadrupole couplings", "method": {"name": "r²SCAN", "program": "dft", "known_error": "In our tests on 74 crystals, none a known magnet or with a U, 83 quadrupole couplings lay typically 10% from the measured ones, but small ones can be far off, and in four salts with nearly degenerate d orbitals Fe's Mössbauer splittings were mostly 1.6 to 3 times too large."}, "notes": ["The gradients are for atoms at rest. Vzz is the tensor's principal value of largest size. A coupling is the size of eQVzz/h, for the isotope's tabulated quadrupole moment Q (Stone, IAEA, INDC(NDS)-0833, 2021). A site's number counts its element's sites in the structure's order.", "The gradients are those of the magnetic state, whose order, uneven filling of the orbitals or slight distortion can give a site a gradient or an asymmetry that the structure's symmetry forbids. Where it makes a site's atoms differ, the largest is given. An NQR line leaves out the hyperfine field of that order, which would split it."], "caution": "Some of these results are doubtful; see the notes after them.", "values": {"sites": {"Sc1": {"Vzz_1e21_V_per_m2": -1.35, "asymmetry": 0.19, "Vzz_axis": "towards a neighbouring Rh", "isotope": "45Sc", "quadrupole_coupling_size_MHz": 7.2, "highest_NQR_line_MHz": 1.54}, "Sc2": {"Vzz_1e21_V_per_m2": -2.79, "asymmetry": 0.3, "Vzz_axis": "towards a neighbouring Rh", "isotope": "45Sc", "quadrupole_coupling_size_MHz": 14.9, "highest_NQR_line_MHz": 3.15}, "Sc3": {"Vzz_1e21_V_per_m2": -1.0, "asymmetry": 0.23, "Vzz_axis": "at 48° to its shortest bond (to Zn)", "isotope": "45Sc", "quadrupole_coupling_size_MHz": 5.31, "highest_NQR_line_MHz": 1.13}, "Sc4": {"Vzz_1e21_V_per_m2": 1.97, "asymmetry": 0.72, "Vzz_axis": "at 66° to its shortest bond (to Zn)", "isotope": "45Sc", "quadrupole_coupling_size_MHz": 10.5, "highest_NQR_line_MHz": 2.13}, "Rh": {"Vzz_1e21_V_per_m2": -8.92, "asymmetry": 0.36}, "Zn": {"Vzz_1e21_V_per_m2": -3.97, "asymmetry": 0.37, "isotope": "67Zn", "quadrupole_coupling_size_MHz": 11.7, "highest_NQR_line_MHz": 3.42}}}, "structure": {"cell": {"a": 16.065, "b": 4.827, "c": 6.351, "beta": 110.57}, "sites": [["Sc", "4i", 0.0918, 0, 0.4382], ["Sc", "4i", 0.1619, 0, 0.965], ["Sc", "4i", 0.3047, 0, 0.7022], ["Sc", "4i", 0.477, 0, 0.217], ["Rh", "2a", 0, 0, 0], ["Zn", "4i", 0.3212, 0, 0.2979]], "relaxed_in": "r²SCAN", "starting_structure": "a calculated one from the Alexandria database"}, "ground_state": {"method": "r²SCAN", "program": "dft", "energy_above_hull_meV_per_atom": 39, "magnetic_order": "ferromagnetic", "kind_of_order_is_decided_in_this_method": false}, "notes_on_the_results": {"notes": ["At Rh and Zn, a coarser mesh of k-points may change the gradient by up to a quarter, or by 0.04 × 10²¹ V/m² where it is small.", "The remaining notes are on the crystal's structure and ground state.", "The magnetic order is undecided, since the lowest states are too close to rank with confidence. DFT often gives a metal weak moments that the real one lacks, so this one's may not be real."]}, "run_times": {"this_property": ["r²SCAN single point with electric field gradients, 2 runs (11 atoms, spin-polarised): 48 s (384 k-points) and 1.8 min (960 k-points) on 16 vCPUs (AMD EPYC)."]}}